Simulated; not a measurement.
{"material": "amorphous SiO₂/largely crystalline HfO₂ with an oxide layer of 75% Sr and 25% Ca", "family": "dipole layers between amorphous silica and largely crystalline hafnia", "design": {"dopant": "Sr", "codopant": "Ca", "share": 25}, "added_cations_1e14_per_cm2": {"Ca": 1.81, "Sr": 5.44}, "method": "Learned potentials made this structure. NEP89 quenched the two films, and PET-MAD relaxed them, and then, with every mass set to 25 u, melted the middle of the stack at 5000 K, held it at 3200 K for 4.5 ps, cooled it to 1400 K in 9 ps and then to 100 K, and relaxed it. r²SCAN at 500 eV (PAW, Γ point, dipole correction) then relaxed it for up to 12 steps, towards 0.12 eV/Å. Atoms tagged 0 stayed where the potentials put them, and those tagged 2 moved as one body. The undoped stacks' and crystalline oxides' values were calculated beforehand in the DFT code, with the same PAW files. A threshold shift is the vacuum step of a blank, which is the same stack with a layer of HfO₂, less this stack's.", "check_against_measurements": "This method missed its check: for six elements, differences between mean shifts were 0.32 V off, where 0.25 was allowed and predicting no change gives 0.44. That supports a large change's direction, and not its size. The other quantities are unchecked. No measured shift was compared for Ca. Measured with Sr alone, in other stacks: the most negative of five caps of unknown dose (Kirsch et al., Applied Physics Letters, 2008), whose shifts were 0.25 to 0.6 V in size (Sivasubramani et al., VLSI Symposium 2007).", "limits": "There is no silicon channel, gate metal or fixed charge, and the layer was put at the interface by hand. The potentials have no explicit long-range electrostatics. PET-MAD's energies favour large dipoles more than r²SCAN's do, so it probably exaggerates differences between layers. The slab's free faces can set its gap. The melt's height is fixed by an assumed volume for each oxide, which the added thickness mostly repeats.", "note": "This is one small glass. Its step scatters from glass to glass by 0.6 to 1.2 V, depending on the layer, so only the mean of many is a prediction. A state's shares are as the DFT code divides it among the atoms, and another division would give other shares.", "zero_of_the_shifts": "The blank only adds HfO₂ to HfO₂, which should shift nothing, yet its vacuum step lies 0.26 ± 0.05 V from that of the stack with no layer, for an unknown cause. So the zero of these shifts is unsure by about that much, and those from the blank were mostly more negative than the measured ones.", "threshold_shift_of_all_cells_V": {"mean": -1.085, "standard_error": 0.088, "cells": 127, "mean_from_the_stack_with_no_layer": -0.816}, "r2SCAN": {"vacuum_step_hafnia_less_silica_eV": -1.31, "slab_gap_eV": 3.839, "highest_filled_state_shares": {"O": 0.94, "Si": 0.05, "Hf": 0.0, "Ca": 0.0, "Sr": 0.01}, "lowest_empty_state_shares": {"O": 0.54, "Si": 0.02, "Hf": 0.19, "Ca": 0.16, "Sr": 0.09}, "threshold_shift_V": -0.367, "largest_force_left_eV_per_angstrom": 0.063, "dopants": {"Ca": {"effective_coordination_number": 4.17, "oxygen_bond_angstrom": 2.23, "share_of_its_oxygens_on_Si": 0.44, "share_of_its_oxygens_on_Hf": 0.56}, "Sr": {"effective_coordination_number": 5.14, "oxygen_bond_angstrom": 2.516, "share_of_its_oxygens_on_Si": 0.52, "share_of_its_oxygens_on_Hf": 0.48}}, "Si_O_Si_bridges": 44, "oxygens_on_one_Si": 8, "O_O_bonds": 0}, "structure_from_the_learned_potentials": {"cell_angstrom": [10.5, 10.5, 29.0], "elements": "O O O O Si O O Si Si Si O O Si O O O O Si Si O O O O O Si Si O Si O O O O O Si Si Si O Si Si Si Si O O O O O O Si O O O O O O O O O O Si Si Si O O Si O O Si O O O Si O O O Hf O O Hf O O O Hf O O Hf O Hf Hf O O O O Hf Hf Hf O O O Hf Hf O O O O O O O Hf Hf Hf Hf O O Hf Hf O O O O Hf O O Hf Hf O Hf O Hf O O O Hf O O O O O O Hf O O O O O Ca O O Sr Sr O O O O O O Ca Sr Sr Sr Sr", "tags": "0100101111100111011011101001101010000000011100100110101000010000011011102121121212222122211211122112222222111111122211111211211212121212222212111111111111111111", "positions_angstrom": [[6.782, 2.084, 7.489], [1.262, 6.495, 10.299], [2.41, 1.189, 8.286], [6.141, 0.869, 5.25], [2.355, 7.216, 11.277], [6.708, 7.78, 6.518], [8.91, 8.58, 10.866], [9.293, 1.18, 11.876], [0.006, 5.486, 9.824], [9.094, 8.772, 12.489], [2.792, 3.834, 12.038], [4.824, 8.987, 5.37], [7.979, 6.825, 6.936], [7.829, 1.606, 12.303], [6.646, 7.515, 10.227], [4.186, 10.414, 10.095], [10.348, 5.186, 8.171], [2.71, 0.352, 9.657], [8.237, 7.47, 9.874], [9.706, 1.882, 7.892], [2.286, 1.455, 10.785], [10.198, 7.681, 13.099], [9.036, 6.097, 10.257], [5.014, 4.557, 7.686], [5.276, 0.602, 11.091], [10.426, 5.354, 6.556], [1.465, 5.712, 6.104], [10.239, 3.902, 12.427], [2.061, 9.39, 9.35], [2.702, 5.34, 8.382], [0.151, 4.22, 10.826], [10.083, 3.88, 5.999], [10.388, 2.228, 12.509], [9.359, 0.531, 8.726], [7.016, 2.098, 5.876], [4.957, 0.007, 5.978], [5.346, 5.989, 5.428], [6.513, 0.741, 8.346], [1.21, 9.049, 8.01], [5.143, 7.518, 6.038], [9.977, 2.309, 6.345], [9.504, 0.952, 10.279], [1.745, 8.686, 14.564], [8.693, 4.338, 12.596], [9.336, 6.486, 6.06], [7.905, 10.429, 8.365], [3.742, 3.44, 9.636], [2.366, 6.455, 7.255], [0.948, 1.643, 6.01], [5.706, 10.2, 12.281], [6.301, 1.177, 9.892], [7.331, 5.355, 7.125], [2.197, 6.587, 12.855], [8.602, 1.874, 5.536], [5.249, 5.446, 10.001], [1.222, 7.476, 7.8], [6.362, 3.542, 5.476], [3.753, 7.246, 6.901], [2.174, 0.802, 6.69], [5.482, 6.687, 11.054], [5.979, 4.816, 6.406], [10.334, 9.829, 8.285], [5.356, 10.391, 7.575], [4.13, 4.898, 9.003], [1.809, 9.721, 6.662], [3.936, 7.301, 10.944], [3.291, 2.752, 11.046], [3.577, 0.885, 5.87], [9.741, 10.278, 12.672], [6.024, 6.031, 12.391], [1.308, 7.943, 13.248], [8.545, 7.534, 8.256], [7.58, 5.69, 21.924], [8.894, 5.301, 16.305], [2.328, 6.809, 22.221], [2.347, 7.011, 20.095], [7.649, 6.995, 18.047], [9.33, 1.557, 22.222], [7.748, 9.884, 18.248], [7.578, 8.216, 21.732], [9.055, 4.439, 19.393], [4.078, 4.225, 23.321], [4.07, 2.968, 21.738], [5.828, 8.181, 23.684], [2.328, 1.56, 22.222], [7.522, 2.007, 18.018], [5.83, 6.807, 22.216], [4.077, 9.474, 23.319], [2.331, 5.375, 23.75], [0.535, 4.447, 13.716], [0.504, 2.014, 18.044], [0.575, 8.215, 21.734], [7.412, 8.272, 19.566], [1.996, 0.601, 18.415], [4.053, 3.133, 19.622], [5.831, 5.373, 23.744], [0.576, 2.966, 21.74], [5.803, 7.038, 20.04], [5.849, 0.464, 18.223], [5.829, 1.558, 22.22], [9.329, 2.93, 23.692], [2.326, 8.182, 23.69], [5.828, 0.122, 23.747], [2.329, 0.124, 23.748], [4.078, 0.443, 21.928], [7.578, 2.966, 21.736], [3.594, 4.129, 17.806], [9.402, 5.964, 18.046], [7.478, 3.117, 19.668], [0.472, 3.257, 19.63], [4.249, 8.319, 19.474], [3.743, 6.964, 17.844], [2.505, 9.463, 19.483], [0.578, 9.471, 23.319], [7.579, 9.47, 23.317], [9.329, 0.12, 23.749], [4.902, 4.168, 15.431], [0.121, 9.991, 18.693], [2.314, 4.34, 20.003], [9.206, 0.806, 17.89], [9.366, 7.402, 20.002], [7.579, 0.441, 21.93], [2.31, 5.662, 18.497], [4.088, 2.633, 16.275], [9.328, 8.179, 23.687], [0.724, 8.333, 19.631], [0.715, 7.123, 18.01], [7.58, 4.224, 23.317], [5.823, 4.192, 19.334], [9.327, 5.373, 23.746], [2.24, 0.12, 16.578], [0.579, 4.222, 23.323], [2.19, 1.854, 20.104], [5.827, 2.933, 23.688], [5.814, 1.753, 20.067], [0.579, 0.439, 21.929], [0.58, 5.688, 21.93], [2.327, 2.932, 23.694], [9.33, 6.807, 22.217], [4.07, 8.218, 21.734], [9.324, 1.881, 20.055], [4.077, 5.692, 21.929], [5.815, 9.581, 19.888], [4.719, 9.354, 17.723], [2.848, 4.576, 13.957], [7.859, 8.55, 13.455], [9.502, 1.013, 15.99], [10.459, 3.444, 15.858], [1.067, 0.611, 14.495], [5.513, 1.134, 16.223], [4.696, 2.067, 11.643], [0.65, 4.606, 17.985], [2.427, 2.65, 15.254], [3.952, 1.603, 18.258], [1.763, 8.659, 11.828], [3.104, 8.663, 16.343], [6.766, 3.63, 11.382], [6.947, 0.251, 14.173], [5.725, 5.558, 17.363], [8.069, 6.145, 13.973]]}, "structure_after_r2SCAN": {"cell_angstrom": [10.5, 10.5, 29.0], "elements": "O O O O Si O O Si Si Si O O Si O O O O Si Si O O O O O Si Si O Si O O O O O Si Si Si O Si Si Si Si O O O O O O Si O O O O O O O O O O Si Si Si O O Si O O Si O O O Si O O O Hf O O Hf O O O Hf O O Hf O Hf Hf O O O O Hf Hf Hf O O O Hf Hf O O O O O O O Hf Hf Hf Hf O O Hf Hf O O O O Hf O O Hf Hf O Hf O Hf O O O Hf O O O O O O Hf O O O O O Ca O O Sr Sr O O O O O O Ca Sr Sr Sr Sr", "tags": "0100101111100111011011101001101010000000011100100110101000010000011011102121121212222122211211122112222222111111122211111211211212121212222212111111111111111111", "positions_angstrom": [[6.782, 2.084, 7.489], [1.215, 6.567, 10.251], [2.41, 1.189, 8.286], [6.141, 0.869, 5.25], [2.271, 7.374, 11.195], [6.708, 7.78, 6.518], [8.75, 8.727, 10.817], [9.166, 1.283, 11.823], [-0.045, 5.571, 9.796], [8.939, 8.902, 12.437], [2.734, 3.894, 11.942], [4.824, 8.987, 5.37], [7.979, 6.825, 6.936], [7.69, 1.688, 12.214], [6.568, 7.584, 10.13], [4.153, 10.421, 10.115], [10.348, 5.186, 8.171], [2.692, 0.359, 9.658], [8.173, 7.551, 9.849], [9.706, 1.882, 7.892], [2.235, 1.478, 10.761], [10.041, 7.761, 12.938], [9.014, 6.218, 10.274], [5.014, 4.557, 7.686], [5.249, 0.607, 11.101], [10.426, 5.354, 6.556], [1.465, 5.712, 6.104], [10.05, 4.025, 12.322], [2.078, 9.384, 9.33], [2.702, 5.34, 8.382], [0.059, 4.283, 10.763], [10.083, 3.88, 5.999], [10.227, 2.357, 12.48], [9.359, 0.531, 8.726], [7.016, 2.098, 5.876], [4.957, 0.007, 5.978], [5.346, 5.989, 5.428], [6.513, 0.741, 8.346], [1.21, 9.049, 8.01], [5.143, 7.518, 6.038], [9.977, 2.309, 6.345], [9.47, 1.016, 10.257], [1.462, 8.875, 14.429], [8.491, 4.4, 12.458], [9.336, 6.486, 6.06], [7.905, 10.429, 8.365], [3.822, 3.42, 9.634], [2.366, 6.455, 7.255], [0.948, 1.643, 6.01], [5.661, 10.191, 12.285], [6.254, 1.18, 9.884], [7.331, 5.355, 7.125], [2.092, 6.771, 12.78], [8.602, 1.874, 5.536], [5.16, 5.542, 10.017], [1.222, 7.476, 7.8], [6.362, 3.542, 5.476], [3.753, 7.246, 6.901], [2.174, 0.802, 6.69], [5.383, 6.838, 11.003], [5.979, 4.816, 6.406], [10.334, 9.829, 8.285], [5.356, 10.391, 7.575], [4.13, 4.898, 9.003], [1.809, 9.721, 6.662], [3.849, 7.459, 10.864], [3.256, 2.759, 11.023], [3.577, 0.885, 5.87], [9.616, 10.392, 12.625], [5.892, 6.237, 12.371], [1.126, 8.088, 13.118], [8.545, 7.534, 8.256], [7.148, 5.979, 21.644], [8.493, 5.458, 16.089], [1.896, 7.098, 21.941], [1.929, 7.274, 19.812], [7.238, 7.246, 17.765], [8.898, 1.846, 21.942], [7.367, 10.136, 18.032], [7.146, 8.505, 21.452], [8.65, 4.695, 19.145], [3.646, 4.514, 23.041], [3.638, 3.258, 21.458], [5.396, 8.47, 23.404], [1.896, 1.849, 21.942], [7.12, 2.254, 17.759], [5.398, 7.096, 21.936], [3.645, 9.763, 23.038], [1.899, 5.664, 23.47], [0.307, 4.688, 13.57], [0.106, 2.255, 17.755], [0.143, 8.504, 21.454], [6.983, 8.52, 19.292], [1.597, 0.839, 18.16], [3.644, 3.409, 19.348], [5.399, 5.662, 23.464], [0.144, 3.255, 21.459], [5.375, 7.291, 19.762], [5.485, 0.713, 18.016], [5.397, 1.847, 21.94], [8.897, 3.219, 23.412], [1.894, 8.471, 23.41], [5.396, 0.411, 23.467], [1.897, 0.413, 23.468], [3.646, 0.732, 21.648], [7.146, 3.254, 21.456], [3.171, 4.367, 17.535], [8.986, 6.209, 17.796], [7.063, 3.391, 19.394], [0.074, 3.51, 19.35], [3.842, 8.569, 19.211], [3.31, 7.222, 17.539], [2.109, 9.717, 19.219], [0.146, 9.76, 23.039], [7.147, 9.759, 23.037], [8.897, 0.409, 23.469], [4.548, 4.333, 15.206], [-0.265, 10.247, 18.423], [1.9, 4.617, 19.736], [8.808, 1.054, 17.666], [8.934, 7.669, 19.731], [7.147, 0.73, 21.65], [1.889, 5.923, 18.218], [3.729, 2.807, 16.061], [8.896, 8.468, 23.407], [0.311, 8.584, 19.35], [0.268, 7.357, 17.758], [7.148, 4.513, 23.037], [5.414, 4.459, 19.032], [8.895, 5.662, 23.466], [2.003, 0.322, 16.367], [0.147, 4.511, 23.043], [1.769, 2.126, 19.817], [5.395, 3.222, 23.408], [5.414, 2.042, 19.81], [0.147, 0.728, 21.649], [0.148, 5.977, 21.65], [1.895, 3.222, 23.414], [8.898, 7.096, 21.937], [3.638, 8.507, 21.454], [8.911, 2.136, 19.77], [3.645, 5.981, 21.649], [5.389, 9.857, 19.687], [4.505, 9.507, 17.482], [2.6, 4.742, 13.819], [7.748, 8.7, 13.45], [9.067, 1.196, 15.748], [10.08, 3.628, 15.627], [0.806, 0.782, 14.353], [5.149, 1.301, 16.01], [4.626, 2.052, 11.668], [0.24, 4.846, 17.718], [2.066, 2.836, 15.066], [3.577, 1.834, 18.032], [1.618, 8.803, 11.714], [3.024, 8.952, 15.987], [6.559, 3.692, 11.322], [6.863, 0.43, 14.19], [5.318, 5.821, 17.056], [7.923, 6.28, 13.816]]}, "run_times": ["melt and quench of 2 cells with the learned potential PET-MAD, 64 runs (160 atoms): 2,532 to 5,174 s each on 4 vCPUs (AMD EPYC, Intel Xeon).", "r²SCAN relaxation, 127 runs (160 atoms): 103 to 1,049 s each on 16 vCPUs (AMD EPYC, Intel Xeon).", "HSE06 single point, 4 runs (160 atoms): 415 to 643 s each on 16 vCPUs (AMD EPYC)."]}